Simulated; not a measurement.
{"formula": "Zr2N2Se", "space_group": "P6_3/mmc", "property": "point defect", "of": {"defect": "F on Se's site"}, "method": {"name": "HSE06 supercell at one k-point, with the atoms held where r²SCAN left them after a search in PBEsol, and corrected for its size", "program": "VASP 6.6.1, with our DFT code for the band gap and the permittivities, and pydefect 0.10.1 for the correction"}, "notes": ["Charges from +1 to −1 were calculated, in a supercell of 70 atoms whose images lie 9.7 Å apart. There, at one mean-value k-point, away from Γ, VASP relaxed eleven defect structures with PBEsol, and then, with r²SCAN, the best at each charge that the defect held. A relaxation stops, often at its first step in the second functional, once it is predicted to gain under 4 meV more in the first or 8 meV in the second, and that gain is counted. One that runs out of steps may have up to 50 meV left. The size correction (after Kumagai and Oba) uses a static permittivity of 21 to 28 by axis.", "Only the nearest neighbours are listed, so longer bonds may be left out.", "A shallow level's depth isn't the hybrid's own, since the model takes its mass and permittivity from the study in r²SCAN."], "caution": "Some of these results are doubtful; see the notes after them.", "values": {"host_band_gap_eV": 1.16, "stable_charges": [1, 0], "transition_levels": [{"charges": "+1/0", "above_valence_band_eV": 1.14, "below_conduction_band_eV": 0.01, "kind": "shallow donor"}]}, "structure": {"cell": {"a": 3.653, "c": 13.259}, "sites": [["Zr", "4f", "1/3", "2/3", 0.0982], ["N", "4f", "1/3", "2/3", 0.5658], ["Se", "2b", 0, 0, 0.25]], "relaxed_in": "r²SCAN", "starting_structure": "a calculated one from the Materials Project"}, "ground_state": {"method": "r²SCAN", "program": "our DFT code", "energy_above_hull_meV_per_atom": 0, "magnetic_order": "none"}, "notes_on_the_results": {"notes": ["VASP then ran HSE06 on two of the defect's structures and on the perfect cell, with the atoms held. Those are the states that were stable in r²SCAN or might become so, and the hybrid hasn't tested any other charge. The valence-band top is the perfect cell's highest level, moved by r²SCAN's step from its k-point to the true top, and the gap of 1.2 eV is HSE06's by our DFT code.", "As the Fermi level rises through the gap, the defect's charge goes from +1 to 0. (+1/0) is shallow: no deeper state of its electron was found, and a hydrogen-like model with a calculated band mass of 0.42 free-electron masses binds it by roughly 0.011 eV. No negative state was found to be stable in the gap.", "Counting from the valence-band top, the study from r²SCAN's energies, in the same gap, has (+1/0) shallow, about 0.011 eV from the conduction-band bottom by a hydrogen-like model.", "At a charge of +1, it has 3 Zr at 2.40 Å and 3 N at 2.71 Å, where Se had 6 Zr at 2.92 Å and 6 N at 3.23 Å (of which 3 Zr are now 3.60 Å away and 3 N are now 3.78 Å away), and lies 0.8 Å off the site.", "In HSE06 some of the charge is in a band at a charge of 0, so that state is left out.", "At a charge of −1 the extra electrons spread widely from each of the search's usual starting structures that settled in PBEsol, whose conduction band lies too low. So four distorted starting structures were relaxed again at a k-point where that band lies 0.92 eV higher. None gave a settled structure with those electrons localised in the gap. A DX centre isn't ruled out.", "These further numbers aren't settled. A state at a charge of 0 isn't counted, since some of the charge is in a band. If it is counted, then by HSE06's own states, at +1 and 0, (+1/0) lies 0.40 eV inside the conduction band. The energy of so spread an electron depends on the cell. At its one k-point, the perfect crystal's lowest empty level lies 0.68 eV above the conduction-band bottom, and the electron gains up to 0.12 eV by exchange with itself.", "The remaining notes are on the crystal's structure and ground state.", "Learned potentials relaxed some other structures of this formula and put them higher, and DFT didn't calculate them, so one may still be lower.", "At its size, the gap in r²SCAN is typically 20 to 40% too narrow, by our tests, and can be under half the real one."], "on_the_method": {"known_error": "Twenty donors' levels were 0.13 eV from measured ones on average, but the eight deeper than 0.1 eV were 0.3 off and the worst 1.2."}}, "run_times": {"this_property": ["Our DFT code, r²SCAN single point (10 atoms, 98 k-points): 6 s on 4 vCPUs (Intel Xeon Platinum 8488C).", "Our DFT code, HSE06 single point with band energies (10 atoms, 128 k-points, bands at 1 k-point): 42 s on 16 vCPUs (Intel Xeon).", "Our DFT code, r²SCAN single point with band energies (10 atoms, 192 k-points, bands at 4 k-points): 6 s on 4 vCPUs (Intel Xeon).", "Our DFT code, r²SCAN DFPT Γ-point phonons, permittivity and Born charges with their ground state (10 atoms, 128 k-points, further k-points of its own for the field's response): 19 s on 16 vCPUs (AMD EPYC).", "pydefect, finite-size charge corrections, 10 runs: 2 to 3 s each on 4 vCPUs (AMD EPYC), summing to 26 s.", "Its runs, timed or not, include those on the perfect crystal, and the semilocal search for the defect's structures."]}}